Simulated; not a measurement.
{"formula": "Ni2Ga3", "space_group": "P-3m1", "property": "phonon spectrum", "method": {"name": "harmonic phonons by finite displacements in r²SCAN", "program": "The DFT code for the forces and phonopy 4.13 for the interpolation, with our own scripts for the force constants and sums", "known_error": "In our tests on crystals that r²SCAN makes metals without moments, the entropy at 298 K was typically 2% from the measured one and at worst 13% too low (13 crystals), the highest optical frequency at Γ, without any longitudinal shift, typically 4% and at worst 14% (14), and the zone's boundary wasn't tested."}, "notes": ["The force constants are from frozen waves at 13 distinct wavevectors, on a superlattice that is at least 16 Å across.", "The electrons are smeared by 0.15 eV, which weakens any anomaly that comes from the Fermi surface.", "The sums over the modes are given whether or not the crystal survives to each temperature, and leave out anharmonicity, thermal expansion and the electrons' part.", "The k-points can move a metal's low modes far: in our tests a denser mesh raised one by half in one metal, and made a large imaginary one real in another.", "An instability that the Fermi surface causes between the calculated wavevectors could be missed, as could a weak one to a uniform strain.", "The Debye temperature is that of a Debye spectrum with the same mean frequency, and can lie far from the usual one, which rests on the sound waves.", "The dispersion's lines are in the reciprocal axes of the conventional cell, and run from Γ up to the wave that doubles the primitive cell. A point with * is interpolated, which is least sure for the lowest branches, and can make a real mode imaginary."], "values": {"has_imaginary_modes": false, "highest_frequency_cm-1": 286, "optical_frequencies_at_gamma_cm-1": [132, 138, 138, 146, 146, 178, 210, 210, 252, 252, 269, 275], "frequencies_at_zone_boundary_cm-1": {"A": [79, 79, 98, 98, 119, 175, 175, 202, 203, 203, 211, 222, 238, 254, 254], "L": [89, 96, 120, 130, 156, 157, 169, 181, 183, 190, 218, 225, 241, 261, 272], "M": [94, 99, 113, 124, 134, 148, 164, 165, 165, 193, 212, 222, 274, 275, 286]}, "dispersion_cm-1": {"(ζ, 0, 0)": {"ζ = 0": [0, 0, 0, 132, 139, 139, 146, 146, 178, 210, 210, 252, 252, 269, 275], "ζ = 1/8*": [35, 36, 63, 127, 138, 142, 147, 151, 176, 202, 203, 255, 257, 270, 277], "ζ = 1/4": [64, 68, 110, 122, 134, 150, 151, 159, 168, 190, 195, 254, 265, 273, 281], "ζ = 3/8*": [85, 93, 111, 128, 132, 155, 155, 163, 176, 182, 194, 241, 272, 274, 284], "ζ = 1/2": [94, 99, 113, 124, 134, 148, 164, 165, 165, 193, 212, 222, 274, 275, 286]}, "(ζ, ζ, 0)": {"ζ = 0": [0, 0, 0, 132, 139, 139, 146, 146, 178, 210, 210, 252, 252, 269, 275], "ζ = 1/6*": [74, 76, 116, 119, 136, 148, 159, 160, 165, 188, 192, 257, 258, 278, 282], "ζ = 1/4": [86, 105, 117, 127, 138, 146, 157, 159, 181, 187, 198, 247, 251, 284, 284], "ζ = 1/3*": [83, 122, 127, 127, 133, 133, 164, 166, 166, 187, 225, 238, 238, 285, 285], "ζ = 1/2": [94, 99, 113, 124, 134, 148, 164, 165, 165, 193, 212, 222, 274, 275, 286]}, "(0, 0, ζ)": {"ζ = 0": [0, 0, 0, 132, 139, 139, 146, 146, 178, 210, 210, 252, 252, 269, 275], "ζ = 1/8*": [25, 25, 53, 130, 130, 135, 154, 154, 183, 209, 209, 252, 252, 267, 271], "ζ = 1/4": [48, 48, 95, 118, 118, 148, 163, 163, 196, 207, 207, 253, 253, 256, 261], "ζ = 3/8*": [68, 68, 106, 106, 115, 171, 171, 174, 204, 204, 211, 235, 249, 254, 254], "ζ = 1/2": [79, 79, 98, 98, 119, 175, 175, 202, 203, 203, 211, 222, 238, 254, 254]}}, "density_of_states": {"bin_width_cm-1": 20, "percent_of_modes": [0, 0, 1, 2, 9, 6, 12, 13, 13, 12, 5, 6, 7, 12, 2]}, "mean_frequency_cm-1": 177, "mean_frequency_by_element_cm-1": {"Ni": 193, "Ga": 166}, "debye_temperature_of_the_mean_frequency_K": 339, "widest_gap_cm-1": 0, "zero_point_energy_meV_per_atom": 32.8, "vibrational_free_energy_meV_per_atom": {"50 K": 33, "100 K": 30, "200 K": 13, "298 K": -15, "600 K": -142, "1000 K": -371}, "vibrational_entropy_J_per_K_mol_atoms": {"50 K": 2.2, "100 K": 9.4, "200 K": 22.4, "298 K": 31.4, "600 K": 48.2, "1000 K": 60.8}, "isochoric_heat_capacity_J_per_K_mol_atoms": {"50 K": 5.8, "100 K": 15.1, "200 K": 21.6, "298 K": 23.3, "600 K": 24.5, "1000 K": 24.8}, "isochoric_specific_heat_at_298_K_J_per_g_K": 0.357, "mean_on_site_force_constant_N_per_m": {"Ni": 139, "Ga": 129}, "rms_displacement_along_one_axis_at_298_K_Å": {"Ni": 0.072, "Ga": 0.08}, "rms_displacement_along_one_axis_at_0_K_Å": {"Ni": 0.041, "Ga": 0.041}, "rms_displacement_by_axis_at_298_K_Å": {"Ni": {"c": 0.068, "perpendicular to c": 0.074}, "Ga": {"c": 0.079, "perpendicular to c": 0.08}}}, "structure": {"cell": {"a": 4.023, "c": 4.846}, "sites": [["Ni", "2d", "1/3", "2/3", 0.142], ["Ga", "1a", 0, 0, 0], ["Ga", "2d", "1/3", "2/3", 0.6406]], "relaxed_in": "r²SCAN", "starting_structure": "a measured one from the Crystallography Open Database"}, "ground_state": {"method": "r²SCAN", "program": "dft", "energy_above_hull_meV_per_atom": 0, "magnetic_order": "none"}, "notes_on_the_results": {"notes": ["The zone's boundary is listed only where a wave doubles the cell. The softest mode there has 52% of its kinetic energy on Ni and 48% on Ga, and moves the atoms mostly perpendicular to c.", "The spectrum has no gap wider than 6 cm⁻¹."]}, "run_times": {"this_property": ["r²SCAN single point (5 atoms, 12×12×12 k-mesh): 15 s on 4 vCPUs (AMD EPYC).", "r²SCAN single point, 65 runs: from 17 s (5 atoms, 12×12×12 k-mesh) to 2.1 min (20 atoms, 432 k-points) on 16 vCPUs, summing to 72 min.", "phonopy, phonon spectrum and thermal properties from given force constants (5 atoms): 1 s on 4 vCPUs (AMD EPYC).", "phonopy, phonon density of states from given force constants (5 atoms): 1 s on 4 vCPUs (AMD EPYC).", "phonopy, phonon dispersion from given force constants (5 atoms): 1 s on 4 vCPUs (AMD EPYC).", "Together these used 19 vCPU-hours."]}}